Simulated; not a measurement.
{"formula": "Zr6CoNi", "space_group": "I4/mmm", "property": "optical response and colour of a metal", "method": {"name": "r²SCAN", "program": "dft", "known_error": "In our tests on 21 metals, its reflectance near 633 nm missed the measured one by 4 percentage points in the median, but by 19 to 28 in copper, TiN and AuAl₂, and in an earlier test by 38 in VN."}, "notes": ["The spectrum is that of independent particles, without local fields or spin–orbit coupling. The free electrons' damping isn't calculated, but taken as 0.1 eV. The transitions between bands are smeared by 0.1 eV, and their lifetimes, which would smooth peaks and dips, are left out.", "A reflectance is a flat surface's at normal incidence, and the colour is that of its mirror reflection in daylight. They and ε are means over polarisations. The film is free-standing and has that mean ε, and the sunlight is AM1.5G. The sphere is far smaller than the wavelength, and a value for a range is a mean over photon energy.", "These are the figures of the magnetic order that is given, and can change much with that order. The plasma energy and colour can be far off if the moments are false.", "The lowest plasmon is taken as the first energy at which ε₁ rises through zero with an ε₂ under 2, or under 5 if that zero is sharp. The strongest peak of energy loss can lie far higher. Over 8 eV ε₁ often grazes zero, so the plasmon can be many eV wide, and another zero could have counted. Its energy hasn't been tested against measurement.", "The remaining notes are on the crystal's structure and ground state.", "r²SCAN puts the magnetic metals Cr, Fe and Co too low in energy beside many of their compounds, so one that has been made can seem unstable, most of all where that element is among its competing phases.", "r²SCAN can give a metal moments that are too large, or that the real one lacks, and can choose the wrong order."], "caution": "The crystal's structure or ground state is in some doubt; see the notes after the results.", "structure": {"cell": {"a": 4.563, "c": 15.146}, "sites": [["Zr", "4e", 0, 0, 0.2496], ["Zr", "8g", 0, 0.5, 0.1056], ["Co", "2a", 0, 0, 0], ["Ni", "2b", 0, 0, 0.5]], "relaxed_in": "r²SCAN", "starting_structure": "a calculated one from the Alexandria database"}, "values": {"unscreened_plasma_energy_of_free_electrons_eV": 3.56, "least_unscreened_plasma_energy_over_polarisations_eV": 2.95, "polarisation_of_plasmon_and_onset": "across c", "lowest_plasmon_eV": 16.82, "interband_onset_eV": null, "reflectance_percent": {"450 nm": 53, "550 nm": 58, "633 nm": 63, "650 nm": 64}, "permittivity_at_633_nm": {"ε1": -7.7, "ε2": 23}, "interband_ε2": {"0.5 eV": 105, "0.75 eV": 76, "1 eV": 51, "1.25 eV": 38, "1.5 eV": 32, "2 eV": 22, "3 eV": 15, "5 eV": 9.3}, "plasmonic_quality_−ε1/ε2_at_633_nm": 0.34, "colour_CIELAB": {"L*": 81, "a*": 2, "b*": 5, "C*": 5}, "sunlight_absorbed_by_an_opaque_piece_percent": 36, "daylight_through_a_10_nm_film_percent": 22, "width_of_hyperbolic_range_eV": 0.0, "absorption_of_a_small_sphere_in_water_um2_per_um3": {"400 to 700 nm": 15, "700 to 1350 nm": 4.0}, "mean_interband_ε2_from_800_to_2500_nm": 57}, "ground_state": {"method": "r²SCAN", "program": "dft", "energy_above_hull_meV_per_atom": 51, "magnetic_order": "ferrimagnetic"}, "notes_on_the_results": {"notes": ["The free electrons' plasma energy is 3.56 eV (3.8 across c and 3.0 along c). The plasmon is given for light polarised across c, where the crystal conducts best. With the transitions between bands, the lowest plasmon lies at 16.82 eV, where that polarisation's ε₁ rises through zero and ε₂, with the free electrons' part, is 0.49.", "For light polarised across c, the ε₂ of the transitions between bands is already over 1 at 0.3 eV, the lowest energy that is looked at, so no onset is given. A clear window, in which it stays under 1 just above the plasmon, is looked for only where the plasmon lies under 5 eV.", "At 633 nm, depending on the polarisation, it reflects 62% across c and 65% along c, a contrast of 4 points by the unrounded values.", "The absorption of a small sphere of it in water has no strong, clear peak between 0.5 and 5 eV, but rises to 57 μm² per μm³ by 5 eV. The sphere's plasmon needs ε₁ near −3.5 and a small ε₂.", "From 0.3 eV, the lowest energy that is looked at, to 0.50 eV, ε₁ is negative for one polarisation and positive for another. But to count as hyperbolic it has to be larger in size than ε₂ in both, and no such range is 0.05 eV wide. Within that stretch it comes nearest at 0.32 eV, where ε is −62 + 142i across c and 43 + 168i along c.", "The remaining notes are on the crystal's structure and ground state.", "Another structure of this formula, one from OQMD in space group Amm2, lies 36 meV per atom below the crystal."]}, "run_times": {"this_property": ["r²SCAN single point with independent-particle optics (8 atoms, 576 k-points, 141 bands, k·p interpolation between the k-points, spin-polarised): 3.5 min on 4 vCPUs (Intel Xeon)."]}}